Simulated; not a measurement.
{"formula": "Sr2ZnZrS5", "space_group": "Cmc2_1", "property": "infrared spectrum", "method": {"name": "r²SCAN, from the harmonic vibrations at Γ and the Born charges", "program": "dft", "known_error": "In our tests of r²SCAN on 200 measured infrared and Raman lines of 41 crystals, half of the frequencies were within 1.6% and nine in ten within 7%, soft ones worst, but no intensity was compared with a measurement."}, "notes": ["By symmetry, the optical modes are 9A2, seen in Raman spectra alone; and 17A1 + 8B1 + 17B2, seen in both Raman and infrared spectra.", "Only a few kinds of bond are examined in naming a mode's motion, so it may also stretch others.", "The lines are at their harmonic, transverse frequencies. Stability away from Γ wasn't calculated. Intensities are areas, averaged over directions and for a mole of the formula as it's written. A relative one has the largest as 100, and is null where symmetry forbids the line. Brackets give the direction of the field that is absorbed. Only the main shares of the kinetic energy are given.", "The remaining notes are on the crystal's structure and ground state.", "The gap in r²SCAN is typically 20 to 30% too narrow, by our tests."], "values": {"infrared_active_lines": 42, "strongest_line_cm-1": 144, "its_intensity_km_per_mol": 1224, "total_intensity_km_per_mol": 4508, "highest_polar_longitudinal_frequency_cm-1": 360, "lines": [{"frequency_cm-1": 49, "symmetry": "A2", "relative_intensity": null, "raman_active": true, "kinetic_energy": "Zr 80%"}, {"frequency_cm-1": 52, "symmetry": "A1 (∥ c)", "relative_intensity": 4, "raman_active": true, "kinetic_energy": "S 32%, Sr 32%, Zr 23%"}, {"frequency_cm-1": 60, "symmetry": "B2 (∥ b)", "relative_intensity": 0, "raman_active": true, "kinetic_energy": "Sr 83%"}, {"frequency_cm-1": 60, "symmetry": "A1 (∥ c)", "relative_intensity": 0, "raman_active": true, "kinetic_energy": "Zn 66%, Sr 20%"}, {"frequency_cm-1": 61, "symmetry": "B1 (∥ a)", "relative_intensity": 21, "raman_active": true, "kinetic_energy": "Zr 74%, Sr 19%"}, {"frequency_cm-1": 66, "symmetry": "A1 (∥ c)", "relative_intensity": 0, "raman_active": true, "kinetic_energy": "Sr 74%"}, {"frequency_cm-1": 73, "symmetry": "A2", "relative_intensity": null, "raman_active": true, "kinetic_energy": "Sr 80%"}, {"frequency_cm-1": 80, "symmetry": "A2", "relative_intensity": null, "raman_active": true, "kinetic_energy": "Zn 63%, S 22%"}, {"frequency_cm-1": 80, "symmetry": "B2 (∥ b)", "relative_intensity": 0, "raman_active": true, "kinetic_energy": "Zn 72%"}, {"frequency_cm-1": 84, "symmetry": "B1 (∥ a)", "relative_intensity": 5, "raman_active": true, "kinetic_energy": "Zn 56%, Sr 23%, S 19%"}, {"frequency_cm-1": 89, "symmetry": "B2 (∥ b)", "relative_intensity": 2, "raman_active": true, "kinetic_energy": "S 36%, Zn 31%, Zr 19%"}, {"frequency_cm-1": 90, "symmetry": "A1 (∥ c)", "relative_intensity": 7, "raman_active": true, "kinetic_energy": "Sr 46%, S 29%"}, {"frequency_cm-1": 96, "symmetry": "A2", "relative_intensity": null, "raman_active": true, "kinetic_energy": "Sr 85%"}, {"frequency_cm-1": 101, "symmetry": "B2 (∥ b)", "relative_intensity": 0, "raman_active": true, "kinetic_energy": "Sr 29%, S 29%, Zr 25%"}, {"frequency_cm-1": 107, "symmetry": "B1 (∥ a)", "relative_intensity": 2, "raman_active": true, "kinetic_energy": "Sr 98%"}, {"frequency_cm-1": 111, "symmetry": "A1 (∥ c)", "relative_intensity": 0, "raman_active": true, "kinetic_energy": "S 38%, Zn 32%, Zr 20%"}, {"frequency_cm-1": 111, "symmetry": "B2 (∥ b)", "relative_intensity": 3, "raman_active": true, "kinetic_energy": "Sr 57%, Zr 22%, S 19%"}, {"frequency_cm-1": 118, "symmetry": "B2 (∥ b)", "relative_intensity": 3, "raman_active": true, "kinetic_energy": "Sr 75%"}, {"frequency_cm-1": 123, "symmetry": "A1 (∥ c)", "relative_intensity": 5, "raman_active": true, "kinetic_energy": "Sr 60%, S 19%, Zr 16%"}, {"frequency_cm-1": 143, "symmetry": "A1 (∥ c)", "relative_intensity": 2, "raman_active": true, "kinetic_energy": "Sr 84%, S 15%"}, {"frequency_cm-1": 144, "symmetry": "B1 (∥ a)", "relative_intensity": 100, "raman_active": true, "kinetic_energy": "S 83%"}, {"frequency_cm-1": 156, "symmetry": "A2", "relative_intensity": null, "raman_active": true, "kinetic_energy": "S 86%"}, {"frequency_cm-1": 159, "symmetry": "B2 (∥ b)", "relative_intensity": 2, "raman_active": true, "kinetic_energy": "Sr 66%, S 21%"}, {"frequency_cm-1": 181, "symmetry": "A1 (∥ c)", "relative_intensity": 5, "raman_active": true, "kinetic_energy": "S 87%"}, {"frequency_cm-1": 186, "symmetry": "B2 (∥ b)", "relative_intensity": 0, "raman_active": true, "kinetic_energy": "S 89%"}, {"frequency_cm-1": 190, "symmetry": "B1 (∥ a)", "relative_intensity": 1, "raman_active": true, "kinetic_energy": "S 98%"}, {"frequency_cm-1": 193, "symmetry": "A2", "relative_intensity": null, "raman_active": true, "kinetic_energy": "S 93%"}, {"frequency_cm-1": 209, "symmetry": "B2 (∥ b)", "relative_intensity": 51, "raman_active": true, "kinetic_energy": "S 69%, Zr 27%"}, {"frequency_cm-1": 213, "symmetry": "A1 (∥ c)", "relative_intensity": 9, "raman_active": true, "kinetic_energy": "S 84%"}, {"frequency_cm-1": 213, "symmetry": "A2", "relative_intensity": null, "raman_active": true, "kinetic_energy": "S 89%"}, {"frequency_cm-1": 215, "symmetry": "B1 (∥ a)", "relative_intensity": 27, "raman_active": true, "kinetic_energy": "S 81%, Sr 18%"}, {"frequency_cm-1": 222, "symmetry": "B2 (∥ b)", "relative_intensity": 1, "raman_active": true, "kinetic_energy": "S 86%"}, {"frequency_cm-1": 225, "symmetry": "A1 (∥ c)", "relative_intensity": 7, "raman_active": true, "kinetic_energy": "S 72%, Zr 25%"}, {"frequency_cm-1": 227, "symmetry": "A2", "relative_intensity": null, "raman_active": true, "kinetic_energy": "S 95%"}, {"frequency_cm-1": 232, "symmetry": "B1 (∥ a)", "relative_intensity": 3, "raman_active": true, "kinetic_energy": "S 100%"}, {"frequency_cm-1": 238, "symmetry": "B2 (∥ b)", "relative_intensity": 1, "raman_active": true, "kinetic_energy": "S 91%"}, {"frequency_cm-1": 245, "symmetry": "A1 (∥ c)", "relative_intensity": 9, "raman_active": true, "kinetic_energy": "S 65%, Zr 26%"}, {"frequency_cm-1": 247, "symmetry": "B2 (∥ b)", "relative_intensity": 34, "raman_active": true, "kinetic_energy": "S 90%"}, {"frequency_cm-1": 248, "symmetry": "A1 (∥ c)", "relative_intensity": 12, "raman_active": true, "kinetic_energy": "S 77%, Zr 19%"}, {"frequency_cm-1": 268, "symmetry": "A1 (∥ c)", "relative_intensity": 0, "raman_active": true, "kinetic_energy": "S 95%"}, {"frequency_cm-1": 272, "symmetry": "B2 (∥ b)", "relative_intensity": 9, "raman_active": true, "kinetic_energy": "S 93%"}, {"frequency_cm-1": 283, "symmetry": "A1 (∥ c)", "relative_intensity": 12, "raman_active": true, "kinetic_energy": "S 76%"}, {"frequency_cm-1": 293, "symmetry": "A1 (∥ c)", "relative_intensity": 0, "raman_active": true, "kinetic_energy": "S 90%"}, {"frequency_cm-1": 302, "symmetry": "A2", "relative_intensity": null, "raman_active": true, "kinetic_energy": "S 79%, Zn 21%", "motion": "stretches Zn–S"}, {"frequency_cm-1": 302, "symmetry": "B2 (∥ b)", "relative_intensity": 0, "raman_active": true, "kinetic_energy": "S 88%"}, {"frequency_cm-1": 303, "symmetry": "B1 (∥ a)", "relative_intensity": 7, "raman_active": true, "kinetic_energy": "S 79%, Zn 21%", "motion": "stretches Zn–S"}, {"frequency_cm-1": 308, "symmetry": "B2 (∥ b)", "relative_intensity": 4, "raman_active": true, "kinetic_energy": "S 69%, Zr 28%"}, {"frequency_cm-1": 327, "symmetry": "B2 (∥ b)", "relative_intensity": 7, "raman_active": true, "kinetic_energy": "S 92%"}, {"frequency_cm-1": 328, "symmetry": "A1 (∥ c)", "relative_intensity": 1, "raman_active": true, "kinetic_energy": "S 95%"}, {"frequency_cm-1": 339, "symmetry": "A1 (∥ c)", "relative_intensity": 6, "raman_active": true, "kinetic_energy": "S 74%, Zn 25%", "motion": "stretches Zn–S"}, {"frequency_cm-1": 357, "symmetry": "B2 (∥ b)", "relative_intensity": 0, "raman_active": true, "kinetic_energy": "S 68%, Zn 30%", "motion": "stretches Zn–S"}]}, "structure": {"cell": {"a": 3.896, "b": 17.251, "c": 12.275}, "sites": [["Sr", "4a", 0, 0.1079, 0], ["Sr", "4a", 0, 0.1251, 0.371], ["Zn", "4a", 0, 0.4451, 0.237], ["Zr", "4a", 0, 0.2106, 0.6656], ["S", "4a", 0, 0.0595, 0.6343], ["S", "4a", 0, 0.2851, 0.0246], ["S", "4a", 0, 0.3045, 0.3075], ["S", "4a", 0, 0.3546, 0.6798], ["S", "4a", 0, 0.4999, 0.4029]], "relaxed_in": "r²SCAN", "starting_structure": "a calculated one from the Alexandria database"}, "ground_state": {"method": "r²SCAN", "program": "dft", "energy_above_hull_meV_per_atom": 20, "magnetic_order": "none"}, "notes_on_the_results": {"notes": ["The Born charges, as means over directions and each element's atoms, are 2.64 for Sr, 1.79 for Zn, 5.09 for Zr and −2.43 for S. A line's dipole needn't follow from the mean Born charges, since their principal values run from 1.26 to 2.07 for Zn, from 3.10 to 7.14 for Zr and from −4.05 to −1.36 for S."]}, "run_times": {"this_property": ["r²SCAN DFPT Γ-point phonons, permittivity and Born charges with their ground state (18 atoms, 81 k-points, further k-points of its own for the field's response): 2.3 min on 16 vCPUs (AMD EPYC)."]}}